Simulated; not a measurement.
{"formula": "InCrO4", "space_group": "Cmcm", "property": "effective masses", "method": {"name": "r²SCAN+U without spin–orbit coupling or phonons, as the bare bands' conductivity masses, averaged over each edge's carriers at 300 K", "program": "The DFT code and BoltzTraP2 26.3.1"}, "notes": ["A carrier's mass is the harmonic mean over directions.", "The distance to the next band is the least at one k-point, among the states within 0.1 eV of the edge.", "Spin–orbit coupling on its heavy atoms can change the masses markedly.", "The moments are held in their order, which a real crystal may have lost at 300 K. Another order, even of nearly the same energy, can halve or double a heavy mass.", "Values are capped at 50 mₑ. A heavier mass is only rough, and the interpolation's noise can make it far too light.", "These masses can depend strongly on the U, and with the same U two codes differed by a quarter in one of our tests. Real carriers in such a crystal may hop as small polarons, which are left out.", "Coordinates of k are in the reciprocal axes of the conventional cell.", "The remaining notes are on the crystal's structure and ground state.", "r²SCAN+U can choose the wrong magnetic order, or give one to a crystal that really has none."], "caution": "Some of these results are doubtful; see the notes after them.", "structure": {"cell": {"a": 5.728, "b": 8.249, "c": 6.678}, "sites": [["In", "4a", 0, 0, 0], ["Cr", "4c", 0, 0.3634, 0.25], ["O", "8f", 0, 0.2596, 0.0391], ["O", "8g", 0.2411, 0.9787, 0.25]], "relaxed_in": "r²SCAN+U (U = 1 eV on Cr)", "starting_structure": "a calculated one from the Open Quantum Materials Database"}, "values": {"electron_mass_mₑ": 5.6, "electron_masses_by_direction_mₑ": {"along a": 3.0, "along b": 6.4, "along c": 19}, "electron_density_of_states_mass_mₑ": 11, "effective_density_of_conduction_states_at_300_K_per_cm3": 8.8e+20, "conduction_bottom_at": "near k = (0.61, 0, 0.5)", "distance_to_the_next_conduction_band_of_its_spin_eV": 0.81, "hole_mass_mₑ": 6.1, "hole_masses_by_direction_mₑ": {"along a": 2.8, "along c": 7.5, "along b": "over 50"}, "hole_density_of_states_mass_mₑ": 11, "effective_density_of_valence_states_at_300_K_per_cm3": 9.4e+20, "valence_top_at": "zone-boundary point k = (0.5, 0.5, 0.5)", "distance_to_the_next_valence_band_of_its_spin_eV": 2.11}, "ground_state": {"method": "r²SCAN+U", "program": "dft", "energy_above_hull_meV_per_atom": 73, "magnetic_order": "antiferromagnetic", "kind_of_order_is_decided_in_this_method": false}, "notes_on_the_results": {"notes": ["Holes, whose edge lies at the zone-boundary point k = (0.5, 0.5, 0.5): 2.84 mₑ along a, 7.51 along c and 320 along b, with a harmonic mean of 6.14. Their density-of-states mass, with all bands and valleys, is 11.2 mₑ. At the edge's own wavevector, the next band of its spin lies 2.43 eV lower. Among the states within 0.1 eV of the edge, that vertical distance falls to about 2.11 eV.", "The gap of these bands, 0.56 eV, is well under HSE06's, 2.28, but HSE06 can overstate the gaps of such compounds, so either may be the nearer.", "The real crystal may be a metal, without these band edges.", "The remaining notes are on the crystal's structure and ground state.", "The magnetic order is undecided, since the lowest states are too close to rank with confidence.", "The gap depends on the order: in r²SCAN+U and on the same k-points, another state, with a net moment of 1.0 μB per formula unit, has a gap that is 0.37 eV narrower.", "In our tests on oxides of tetravalent or pentavalent Cr, so narrow a gap in r²SCAN with a U was typically a quarter of HSE06's. So it may be several times too narrow, though the only one that we could set against measurement was too wide."], "on_the_method": {"known_error": "We have no test on magnets or on bands as narrow as its electrons' and holes', whose masses depend strongly on the functional and the U, and whose real carriers often hop as small polarons."}}, "run_times": {"this_property": ["r²SCAN+U single point with band energies, 4 runs (12 atoms, 240 k-points, spin-polarised): from 19 s (bands at 63 k-points) to 44 s (bands at 320 k-points) on 16 vCPUs (AMD EPYC), summing to 2.1 min.", "BoltzTraP2, band interpolation and Boltzmann transport (12 atoms, 4 bands, 287 irreducible k-points): 6 s on 4 vCPUs (AMD EPYC).", "Together these used 35 vCPU-minutes."]}}